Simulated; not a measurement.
{"property": "migration barrier of a dopant or an impurity", "host": "YF3", "host_structure": "orthorhombic", "guest": "Ni", "defect": "interstitial Ni", "charge": 2, "unpaired_electrons": 2, "choice_of_charge": "A rough first look in r²SCAN tried the charges +2, +1 and 0. This one was taken as the lowest of those over part of the gap. It needn't be the stable one at a given Fermi level.", "definition": "The highest point of the lowest path that was found on which the guest can travel without end in at least one direction, counted from the defect's lowest form (a form is a relaxed local minimum), at a fixed charge and spin. As for diffusion in equilibrium, the path needn't pass through that form, though a guest that starts there has to get out of it first. The guest may take a host atom's site while that atom stays beside it (within 3.3 Å for the lowest form, unless the path has a lower one, and about 4.6 Å on the way, or 0.3 Å more in the larger cell). It leaves out the energy to form the defect, and any trapping at others.", "method": "Plane-wave PAW DFT in our DFT code, on the host's r²SCAN lattice, with the supercell fixed and all atoms free. Forms were relaxed from many starts and joined by climbing-image elastic bands, in r²SCAN at 420 eV, in 64 sites with one mean-value k-point. The search then went on from its low forms and hops in 256 sites with the Γ point. In all it took 118 relaxations and 74 bands in r²SCAN. r²SCAN's barrier is from single points on the deciding structures, at 520 eV with one mean-value k-point. HSE06's adds to each of those the change from r²SCAN to HSE06 in the 64-site cell, where both relaxed the forms and the bands. HSE06 had no search of its own. The number of unpaired electrons was held, and a path on which it changes could be lower. A charged cell has a uniform background, and no correction, which would nearly cancel in a barrier. There is no zero-point, thermal, spin–orbit or added dispersion term.", "known_errors": "Against measured barriers of interstitials, r²SCAN missed 13 in covalent semiconductors, mostly silicon, by 0.11 eV on average (at worst 0.75 too low); 5 of H, Li and He in TiO₂, SnO₂ and In₂O₃ by 0.42 eV on average (at worst 1.15 too low); and 10 loosely measured ones, most in nitrides, by 0.43 eV on average (at worst 1.15 too low). HSE06 did about as well. None was of a halogen or in HfO₂, ZrO₂ or Al₂O₃, and a measured barrier can include trapping or be along a harder direction. The search can miss a lower form or path. A second one, with other random starts and twice the effort, moved 3 of 97 barriers by over 0.1 eV. VASP, on the same structures, came within 0.02 eV of 18 r²SCAN barriers of closed-shell defects in hosts with a gap, on average, and 0.11 at worst.", "migration_barrier_eV": {"r2SCAN": 1.86, "HSE06": 1.85}, "r2SCAN_barrier_is_for_travel": "along [0 1 0]", "directions": {"about": "These are r²SCAN's as relaxed, and those by extent count from form A. Directions and planes are in the conventional cell, and stand for their equivalents, which together may span more dimensions than one path does. All but the lowest had a lighter search, and so are upper bounds.", "r2SCAN_barriers_by_extent_of_travel_eV": {"along [0 1 0]": 1.86, "in all three dimensions": 2.56}}, "path": {"about": "Structures and energies here are r²SCAN's as relaxed, before the final single points, and energies count from form A. A letter stands for all of a form's copies by symmetry, and a hop may be taken either way. Up to five of the lowest forms are listed, with those on the path. Other atoms than those named may lie well off their sites.", "forms": {"A": {"r2SCAN_energy_eV": 0.0, "is": "Ni between the sites. Nearest to the guest are 6 F at 1.91 to 2.00 Å."}, "B": {"r2SCAN_energy_eV": 1.26, "is": "Ni between the sites. Nearest to the guest are 6 F at 1.91 to 2.13 Å."}, "C": {"r2SCAN_energy_eV": 1.32, "is": "Ni between the sites. Nearest to the guest are 6 F at 1.86 to 2.06 Å."}, "D": {"r2SCAN_energy_eV": 1.78, "is": "Ni between the sites. Nearest to the guest are 6 F at 1.86 to 2.02 Å."}, "E": {"r2SCAN_energy_eV": 1.78, "is": "Ni between the sites. Nearest to the guest are 6 F at 1.87 to 2.07 Å."}}, "hops": [{"hop": 1, "between": ["A", "C"], "largest_moves": "Ni by 1.5 Å", "r2SCAN_energies_along_it_eV": [0.0, 0.19, 0.78, 1.27, 1.52, 1.32]}, {"hop": 2, "between": ["D", "C"], "largest_moves": "Ni by 1.0 Å, F by 0.9 Å and F by 0.8 Å", "r2SCAN_energies_along_it_eV": [1.78, 1.78, 1.86, 1.58, 1.32], "is_the_highest": true, "its_moments_or_occupations_change_on_the_way": true}], "a_sequence_of_hops_that_repeats": [1, 2, 2, 1], "at_the_highest_saddle": "Nearest to the guest are 5 F at 1.85 to 2.00 Å."}, "r2SCAN_as_relaxed_by_sites_in_the_supercell_eV": {"64": 1.97, "256": 1.86, "64, for the larger cell's form and saddle": 1.96}, "structures": {"about": "The cells are the host's r²SCAN ones. The atoms are those within 4.5 Å of the guest, in Å from it, as r²SCAN relaxed them. The saddle needn't lie beside the lowest form.", "space_group": "Pnma (62)", "conventional_cell_ang": [[6.374, 0.0, 0.0], [0.0, 6.862, 0.0], [0.0, 0.0, 4.377]], "supercell_ang": [[12.748, 0.0, -8.754], [-12.748, 0.0, -8.754], [0.0, 13.723, 8.754]], "lowest_form": ["Ni 0.00 0.00 0.00", "F -0.27 -1.80 -0.58", "F 0.27 1.80 0.57", "F 0.93 0.47 -1.64", "F -0.94 -0.47 1.64", "F -1.88 0.40 -0.55", "F 1.88 -0.40 0.55", "F 1.03 0.43 2.80", "F -1.04 -0.43 -2.81", "Y 0.97 -1.82 2.26", "Y -0.98 1.82 -2.27", "Y 2.43 1.87 -0.34", "Y -2.43 -1.87 0.34", "Y -0.82 1.81 2.64", "Y 0.82 -1.81 -2.65", "F -0.94 -2.98 1.67", "F 0.94 2.98 -1.68", "F 2.08 -2.96 0.59", "F -2.08 2.95 -0.60", "F 2.93 -1.70 -1.78", "F -2.94 1.70 1.78", "F 3.31 1.71 1.75", "F -3.31 -1.71 -1.76", "F 4.15 0.43 -0.53", "F -4.15 -0.43 0.52", "F 1.09 3.03 2.76", "F -1.09 -3.03 -2.77", "F -1.05 3.86 1.68", "F 1.04 -3.86 -1.68", "Y 4.00 -1.73 0.24", "Y -4.00 1.73 -0.25", "F 3.14 -1.66 2.55", "F -3.14 1.66 -2.56", "F -2.13 0.41 3.85", "F 2.13 -0.41 -3.86", "F -0.19 -1.73 4.10", "F 0.18 1.72 -4.10", "F 2.14 3.90 0.51", "F -2.15 -3.90 -0.51"], "highest_saddle": ["Ni 0.00 0.00 0.00", "F -1.81 -0.27 -0.25", "F 0.84 1.14 1.23", "F 1.59 -0.18 -1.07", "F 0.67 -1.39 1.15", "F -0.30 1.66 -1.08", "F -0.30 -2.14 -1.15", "Y -0.67 -0.29 -2.52", "Y 2.85 -0.20 0.87", "Y -0.38 -0.22 2.95", "F -2.17 1.01 2.13", "F -2.21 -1.44 2.18", "F 2.89 1.92 0.01", "Y 1.07 3.31 0.24", "F -1.13 3.18 0.87", "F -2.43 1.09 -2.37", "F 1.85 -0.23 3.10", "F 0.85 1.04 -3.39", "F 2.84 -2.31 0.02", "F -2.49 -1.54 -2.38", "Y 1.02 -3.66 0.23", "Y -3.72 -0.22 0.87", "F 0.90 -1.49 -3.42", "F -0.25 1.99 3.30", "F -1.16 -3.61 0.87", "F -3.44 1.91 0.00", "F -0.24 -2.42 3.27", "Y -2.19 3.20 -1.42", "F -3.46 -2.35 0.00", "F 1.96 3.19 -2.05", "Y -2.19 -3.63 -1.41", "F 2.02 3.25 2.30"]}, "warnings_in_any_run_including_those_set_aside": {"cutoff_below_recommended": "The cutoff of 420 eV is below the recommended 500 eV.", "changed_orbitals": "An atom's p, d or f electrons moved to other orbitals or atoms between two SCF runs.", "neb_electronic_states": "The barrier may be based on energies from two different electronic states.", "neb_end_point": "The last end point is at least 1.518 eV higher than another geometry on the same side of the energy maximum, so the barrier from this end point is underestimated."}, "run_times": ["a first look at one charge, with several r²SCAN relaxations side by side, in our DFT code (65 atoms): 245 s on 16 vCPUs (AMD EPYC).", "a stretch of the search, which is many r²SCAN relaxations and elastic bands, in our DFT code, 3 runs (65 to 257 atoms): 4,315 to 6,843 s each on 16 vCPUs (AMD EPYC).", "r²SCAN single point, in our DFT code, 4 runs (65 atoms): 11 to 19 s each on 16 vCPUs (AMD EPYC).", "r²SCAN single point, at the higher cutoff and on the finer mesh, in our DFT code, 2 runs (257 atoms): 179 to 182 s each on 16 vCPUs (AMD EPYC).", "relaxations in r²SCAN and then in HSE06, in our DFT code (65 atoms): 120 s on 16 vCPUs (AMD EPYC).", "elastic bands in r²SCAN and then in HSE06, with their ends' relaxations, in our DFT code (65 atoms): 489 s on 16 vCPUs (AMD EPYC).", "HSE06 single point, in our DFT code (65 atoms): 110 s on 16 vCPUs (AMD EPYC)."]}